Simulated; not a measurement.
{"formula": "MnCo4Zn2", "space_group": "Cmmm", "property": "magnetic moments under pressure", "method": {"name": "r²SCAN, from cells of slightly less and more volume with the shape and atoms relaxed, at 0 K", "program": "dft", "known_error": "In our tests of r²SCAN on three strongly magnetic metals, the net moment's fall with pressure was within 12% of the measured one in two of them, but three times too small in YFe₂, and in 29 crystals whose d ln m/d ln V was 1 or more, another meta-GGA found no magnetic order in half, and typically differed by a factor of two in the rest."}, "notes": ["The remaining notes are on the crystal's structure and ground state.", "r²SCAN puts the magnetic metals Cr, Fe and Co too low in energy beside many of their compounds, so one that has been made can seem unstable, most of all where that element is among its competing phases.", "r²SCAN can give a metal moments that are too large, or that the real one lacks, and can choose the wrong order."], "caution": "Some of these results are doubtful; see the notes after them.", "values": {"log_moment_slope_with_log_volume": 0.48, "hydrostatic_bulk_modulus_GPa": 126}, "structure": {"cell": {"a": 2.801, "b": 21.91, "c": 2.844}, "sites": [["Mn", "2a", 0, 0, 0], ["Co", "4i", 0, 0.1283, 0], ["Co", "4j", 0, 0.4301, 0.5], ["Zn", "4j", 0, 0.3001, 0.5]], "relaxed_in": "r²SCAN", "starting_structure": "a calculated one from the Alexandria database"}, "ground_state": {"method": "r²SCAN", "program": "dft", "energy_above_hull_meV_per_atom": 86, "magnetic_order": "ferromagnetic"}, "notes_on_the_results": {"notes": ["With 2% less and more volume (steps of 0.02 in ln V), and the shape and atoms relaxed, in the same magnetic order, the pressure changes by +2.65 and −2.41 GPa, which is a bulk modulus of 126 GPa. Each 1% of volume changes a by 0.33%, b by 0.22% and c by 0.46%.", "The integral of the spin density's size, which is 1.71 μB per atom, changes by −1.00% when squeezed and by +0.94% when stretched, so d ln m/d ln V is 0.48. The net moment changes by −0.110 and +0.102 μB per formula unit.", "Its elastic constants didn't settle whether the structure is mechanically stable, and these results are for it with its symmetry kept."]}, "run_times": {"this_property": ["r²SCAN relaxation in a fixed cell, 8 runs (7 atoms, 1,120 k-points, spin-polarised): from 16 s to 61 s (both of those: 3 steps) on 16 vCPUs, summing to 4.4 min."]}}